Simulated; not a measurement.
{"material": "amorphous Al₇₈B₁₃Si₉ oxynitride with 10% N", "family": "silicate glasses and oxynitrides", "design": {"base": "Al", "second": "B", "second_percent": 13, "third": "Si", "third_percent": 9, "fourth": null, "fourth_percent": 0, "nitrogen": 10}, "nominal_atomic_percent": {"Al": 31.56, "B": 5.26, "N": 5.95, "O": 53.58, "Si": 3.64}, "method": "One cell of this glass, which learned potentials quenched from the melt and DFT then relaxed. One cell's values scatter about the glass's. Springs kept the hot anions from pairing. So fast a quench leaves more disorder than a real glass has, and the composition may really crystallise or unmix. VASP then calculated the cells in r²SCAN+rVV10 at one k-point, without spin. A cell counts as relaxed if no force is over 0.15 eV/Å. A learned potential proposes how the ions follow a strain or a field, and directions in which it slides are pinned. That can leave one cell's modulus a fifth too high. The moduli are Voigt's averages, an upper bound. Neighbours are counted within 1.32 times the cation's usual distance to its three nearest anions, and their means are over the cations. The mean bond length averages each kind of bond's median. The formation energy is from the elements' crystals and molecules, whose runs had their own cutoff and k-meshes, with no correction. The electrons' responses are plain r²SCAN's. The spectrum is of independent electrons on a finer mesh, with the empty bands raised by HSE06's shift. Tauc's line is fitted where α is 30,000 to 200,000 per cm, and no gap is given where it ends well below the cells' lowest transitions. The index is at 633 nm, from ε∞ in a finite field, with that spectrum's dispersion.", "check_against_measurements": {"summary": "Against measurements on dense films and bulk glasses of oxides and oxynitrides, this method's mean error, and its root-mean-square error in a change, were: density 1% low and 5% (45 cases); Young's modulus 18% low and 21% (29 cases); index 1% high and 3% (34 cases); dielectric constant κ 3% low and 37% (76 cases); Tauc gap 13% low and 23% (31 cases, and 1 with no value). Over amorphous materials of all sorts, they were 1% high and 2% for 50 bond lengths, and 1% high and 13% for 53 coordination numbers. No formation energy or thermal conductivity was compared.", "properties": {"density": {"bar": "met", "least_change_taken_as_resolved": "12%"}, "Young's modulus": {"bar": "missed, with an error in a change of 21% (23% among films), against a bar of 11% and 64% for predicting no change", "least_change_taken_as_resolved": "26%"}, "refractive index": {"bar": "missed, with an error in a change of 4.1% among films, against a bar of 3.5% and 19% for predicting no change", "least_change_taken_as_resolved": "7%"}, "dielectric constant κ": {"bar": "missed, with an error in a change of 37% (45% among films), against a bar of 15% and 90% for predicting no change", "least_change_taken_as_resolved": "57%"}, "Tauc gap": {"bar": "missed, with an error in a change of 23%, against a bar of 9% and 39% for predicting no change", "least_change_taken_as_resolved": "26%"}, "mean bond length": {"bar": "missed, with an error in a change of 2.7% among films, against a bar of 2% and 22% for predicting no change", "least_change_taken_as_resolved": "4%"}, "mean coordination number": {"bar": "missed, with an error in a change of 13% (15% among films), against a bar of 10% and 69% for predicting no change", "least_change_taken_as_resolved": "17%"}}}, "atoms_in_the_cell": {"Al": 32, "B": 6, "N": 6, "O": 54, "Si": 3}, "density_g_per_cm3": 3.062, "youngs_modulus_gpa": 151.791, "mean_coordination": 4.439, "mean_bond_length_angstrom": 1.778, "formation_energy_ev_per_atom": -2.905, "static_dielectric_constant": 8.791, "refractive_index": 1.697, "tauc_gap_ev": 5.999, "bulk_modulus_gpa": 119.178, "shear_modulus_gpa": 58.938, "electronic_dielectric_constant": 2.834, "hse06_gap_between_levels_at_gamma_ev": 5.407, "failures": [], "structure_from_the_learned_potential": {"cubic_cell_side_angstrom": 10.232, "positions_angstrom": {"Al": [[5.088, 0.242, 3.547], [1.195, 1.528, 7.027], [2.561, 3.95, 7.732], [9.914, 5.445, 0.672], [4.324, 1.572, 6.601], [3.824, 6.568, 8.409], [4.994, 8.316, 10.159], [9.011, 7.232, 3.69], [10.12, 5.09, 5.649], [9.344, 8.01, 9.044], [5.761, 4.304, 7.754], [9.7, 0.158, 0.402], [3.084, 9.383, 5.784], [4.413, 5.008, 3.272], [1.23, 5.456, 2.601], [7.299, 6.234, 9.605], [3.415, 4.855, 0.709], [6.449, 0.26, 1.03], [3.767, 8.508, 2.75], [2.143, 1.031, 2.099], [3.083, 10.171, 8.77], [9.239, 2.173, 5.168], [5.776, 1.228, 8.767], [0.556, 8.503, 2.083], [9.336, 2.8, 2.127], [2.109, 7.516, 0.116], [7.73, 6.556, 6.563], [7.144, 3.903, 5.054], [8.005, 2.905, 10.083], [8.501, 10.208, 3.202], [5.814, 9.009, 7.405], [6.127, 3.146, 2.168]], "B": [[1.395, 7.743, 7.373], [2.315, 5.162, 5.225], [1.621, 1.726, 4.664], [6.673, 0.95, 5.611], [3.145, 2.371, 10.008], [6.872, 8.869, 5.134]], "N": [[8.453, 2.411, 8.3], [6.879, 0.38, 7.144], [6.586, 7.931, 5.988], [7.079, 10.04, 4.469], [5.474, 8.99, 1.918], [4.158, 10.017, 7.221]], "O": [[3.498, 0.124, 2.612], [3.959, 1.41, 9.422], [6.258, 7.052, 0.557], [9.623, 8.883, 3.498], [5.961, 4.043, 3.765], [3.579, 5.034, 4.867], [2.049, 0.599, 5.379], [4.807, 6.741, 2.855], [0.35, 8.5, 0.179], [4.885, 4.168, 1.513], [3.13, 3.7, 9.54], [5.26, 1.231, 5.146], [3.28, 8.944, 10.026], [7.422, 2.153, 5.426], [7.818, 7.235, 8.21], [4.163, 8.991, 4.448], [0.086, 7.834, 7.61], [8.841, 6.694, 0.082], [2.342, 2.099, 0.776], [9.026, 6.529, 5.294], [0.714, 0.057, 1.761], [9.592, 0.892, 6.521], [5.95, 1.386, 2.429], [2.183, 7.211, 8.426], [9.315, 4.245, 9.759], [4.115, 5.032, 7.677], [1.737, 5.015, 6.49], [0.027, 4.271, 2.042], [2.052, 8.068, 6.229], [0.765, 2.512, 5.442], [5.906, 9.78, 9.593], [6.673, 4.667, 9.198], [0.884, 3.118, 8.076], [1.2, 5.404, 4.386], [6.734, 4.998, 6.394], [10.191, 6.747, 2.461], [1.85, 2.104, 3.427], [6.591, 1.811, 10.217], [5.155, 7.662, 8.402], [8.149, 9.993, 1.464], [1.502, 0.372, 8.297], [7.433, 7.12, 3.026], [9.172, 1.6, 3.463], [8.926, 9.929, 8.974], [9.358, 4.899, 7.242], [5.432, 2.585, 7.591], [9.424, 1.888, 0.607], [2.254, 7.908, 2.046], [1.382, 5.861, 0.509], [2.885, 2.453, 6.883], [3.761, 6.46, 10.21], [8.928, 3.949, 4.808], [7.751, 3.487, 1.614], [2.848, 4.953, 2.375]], "Si": [[6.14, 7.429, 2.17], [9.592, 3.664, 8.256], [8.484, 0.804, 7.752]]}}, "structure_relaxed_by_dft": {"cubic_cell_side_angstrom": 10.206, "positions_angstrom": {"Al": [[5.09, 0.239, 3.54], [1.189, 1.53, 7.025], [2.547, 3.944, 7.718], [9.894, 5.437, 0.681], [4.305, 1.571, 6.57], [3.812, 6.545, 8.384], [4.978, 8.274, 10.135], [8.995, 7.206, 3.679], [10.093, 5.092, 5.644], [9.308, 7.996, 9.018], [5.747, 4.285, 7.733], [9.689, 0.157, 0.39], [3.086, 9.348, 5.766], [4.402, 4.99, 3.268], [1.23, 5.442, 2.602], [7.286, 6.211, 9.576], [3.393, 4.854, 0.709], [6.438, 0.246, 1.012], [3.757, 8.494, 2.743], [2.14, 1.036, 2.102], [3.068, 10.15, 8.759], [9.219, 2.17, 5.153], [5.751, 1.217, 8.733], [0.554, 8.486, 2.08], [9.317, 2.788, 2.12], [2.099, 7.5, 0.111], [7.694, 6.547, 6.543], [7.127, 3.892, 5.038], [7.981, 2.895, 10.057], [8.479, 10.176, 3.191], [5.809, 8.978, 7.403], [6.102, 3.132, 2.157]], "B": [[1.381, 7.711, 7.347], [2.313, 5.166, 5.224], [1.629, 1.729, 4.661], [6.655, 0.942, 5.596], [3.141, 2.373, 9.985], [6.831, 8.831, 5.098]], "N": [[8.439, 2.406, 8.275], [6.863, 0.375, 7.114], [6.546, 7.903, 5.962], [7.04, 10.007, 4.435], [5.461, 8.959, 1.898], [4.145, 9.996, 7.212]], "O": [[3.492, 0.133, 2.616], [3.958, 1.406, 9.404], [6.248, 7.017, 0.551], [9.606, 8.858, 3.498], [5.94, 4.027, 3.753], [3.578, 5.023, 4.864], [2.054, 0.593, 5.374], [4.794, 6.717, 2.85], [0.353, 8.485, 0.173], [4.867, 4.149, 1.495], [3.118, 3.702, 9.512], [5.234, 1.234, 5.123], [3.271, 8.92, 10.0], [7.405, 2.148, 5.404], [7.784, 7.227, 8.187], [4.167, 8.96, 4.437], [0.073, 7.814, 7.582], [8.828, 6.681, 0.075], [2.34, 2.103, 0.783], [8.998, 6.521, 5.284], [0.717, 0.062, 1.761], [9.571, 0.888, 6.497], [5.934, 1.376, 2.404], [2.17, 7.18, 8.405], [9.284, 4.239, 9.747], [4.106, 5.013, 7.653], [1.728, 5.015, 6.488], [0.028, 4.258, 2.046], [2.05, 8.037, 6.206], [0.767, 2.511, 5.441], [5.893, 9.737, 9.548], [6.663, 4.641, 9.174], [0.881, 3.113, 8.065], [1.196, 5.419, 4.383], [6.713, 4.983, 6.377], [10.158, 6.725, 2.435], [1.863, 2.116, 3.425], [6.583, 1.79, 10.175], [5.141, 7.631, 8.377], [8.137, 9.958, 1.452], [1.483, 0.384, 8.31], [7.415, 7.113, 3.024], [9.156, 1.589, 3.453], [8.895, 9.902, 8.951], [9.339, 4.909, 7.237], [5.422, 2.572, 7.562], [9.399, 1.883, 0.602], [2.245, 7.885, 2.046], [1.394, 5.836, 0.502], [2.873, 2.448, 6.873], [3.759, 6.458, 10.188], [8.91, 3.944, 4.803], [7.73, 3.473, 1.615], [2.841, 4.937, 2.378]], "Si": [[6.122, 7.404, 2.159], [9.565, 3.665, 8.242], [8.458, 0.801, 7.726]]}}, "run_times": ["melt and quench on the learned potential PET-MAD-S 1.6 (with VASP's single points, to correct its pressure), 6 runs (99 to 101 atoms): 4,164 to 7,810 s each on 4 vCPUs (AMD EPYC).", "r²SCAN+rVV10 relaxation in VASP, 6 runs (99 to 101 atoms): 129 to 277 s each on 16 vCPUs (AMD EPYC, Intel Xeon).", "r²SCAN response to a field in VASP, 4 runs (99 to 101 atoms): 257 to 974 s each on 16 vCPUs (Intel Xeon).", "r²SCAN+rVV10 force constants in VASP, 4 runs (99 to 101 atoms): 289 to 742 s each on 16 vCPUs (AMD EPYC, Intel Xeon).", "r²SCAN+rVV10 elastic constants in VASP, 6 runs (99 to 101 atoms): 430 to 745 s each on 16 vCPUs (AMD EPYC, Intel Xeon).", "HSE06 levels in VASP, 4 runs (99 to 101 atoms): 62 to 134 s each on 16 vCPUs (AMD EPYC, Intel Xeon).", "r²SCAN optical spectrum in VASP, 4 runs (99 to 101 atoms): 140 to 426 s each on 16 vCPUs (AMD EPYC, Intel Xeon)."]}